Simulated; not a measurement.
{"formula": "LaAgIn", "space_group": "P-62m", "property": "optical response and colour of a metal", "method": {"name": "r²SCAN", "program": "dft", "known_error": "In our tests on 21 metals, its reflectance near 633 nm missed the measured one by 4 percentage points in the median, but by 19 to 28 in copper, TiN and AuAl₂, and in an earlier test by 38 in VN."}, "notes": ["The spectrum is that of independent particles, without local fields or spin–orbit coupling. The free electrons' damping isn't calculated, but taken as 0.1 eV. The transitions between bands are smeared by 0.1 eV, and their lifetimes, which would smooth peaks and dips, are left out.", "A reflectance is a flat surface's at normal incidence, and the colour is that of its mirror reflection in daylight. They and ε are means over polarisations. The film is free-standing and has that mean ε, and the sunlight is AM1.5G. The sphere is far smaller than the wavelength, and a value for a range is a mean over photon energy.", "r²SCAN puts the filled d bands of Ag too high, so any transitions from them begin too low, in a true metal by some tenths of an eV. r²SCAN misplaces the f levels of La, so the transitions from or to them are unreliable.", "The lowest plasmon is taken as the first energy at which ε₁ rises through zero with an ε₂ under 2, or under 5 if that zero is sharp. The strongest peak of energy loss can lie far higher. Over 8 eV ε₁ often grazes zero, so the plasmon can be many eV wide, and another zero could have counted. Its energy hasn't been tested against measurement."], "structure": {"cell": {"a": 7.834, "c": 4.386}, "sites": [["La", "3f", 0.4161, 0, 0], ["Ag", "1a", 0, 0, 0], ["Ag", "2d", "1/3", "2/3", 0.5], ["In", "3g", 0.7556, 0, 0.5]], "relaxed_in": "r²SCAN", "starting_structure": "a calculated one from the Open Quantum Materials Database"}, "values": {"unscreened_plasma_energy_of_free_electrons_eV": 2.68, "least_unscreened_plasma_energy_over_polarisations_eV": 2.21, "polarisation_of_plasmon_and_onset": "along c", "lowest_plasmon_eV": 11.31, "interband_onset_eV": null, "reflectance_percent": {"450 nm": 50, "550 nm": 59, "633 nm": 60, "650 nm": 60}, "permittivity_at_633_nm": {"ε1": -4.0, "ε2": 25}, "interband_ε2": {"0.5 eV": 46, "0.75 eV": 40, "1 eV": 40, "1.25 eV": 37, "1.5 eV": 24, "2 eV": 24, "3 eV": 11, "5 eV": 5.4}, "plasmonic_quality_−ε1/ε2_at_633_nm": 0.16, "colour_CIELAB": {"L*": 81, "a*": -1, "b*": 8, "C*": 8}, "sunlight_absorbed_by_an_opaque_piece_percent": 42, "daylight_through_a_10_nm_film_percent": 23, "width_of_hyperbolic_range_eV": 0.0, "absorption_of_a_small_sphere_in_water_um2_per_um3": {"400 to 700 nm": 18, "700 to 1350 nm": 4.7}, "mean_interband_ε2_from_800_to_2500_nm": 37}, "ground_state": {"method": "r²SCAN", "program": "dft", "energy_above_hull_meV_per_atom": 26, "magnetic_order": "none"}, "notes_on_the_results": {"notes": ["The free electrons' plasma energy is 2.68 eV (2.2 across c and 3.4 along c). The plasmon is given for light polarised along c, where the crystal conducts best. That polarisation's ε₁ first rises through zero at 0.89 eV, but with an ε₂ of 23 that is too damped to count as a plasmon. The lowest zero that is sharp, or has little loss, is the plasmon at 11.31 eV.", "For light polarised along c, the ε₂ of the transitions between bands is already over 1 at 0.3 eV, the lowest energy that is looked at, so no onset is given. A clear window, in which it stays under 1 just above the plasmon, is looked for only where the plasmon lies under 5 eV.", "At 633 nm, depending on the polarisation, it reflects 62% across c and 56% along c, a contrast of 6 points.", "The absorption of a small sphere of it in water has no strong, clear peak between 0.5 and 5 eV, but rises to 93 μm² per μm³ by 5 eV. The sphere's plasmon needs ε₁ near −3.5 and a small ε₂.", "From 2.46 eV to 3.22 eV, ε₁ is negative for one polarisation and positive for another, and that is the widest of several such stretches. But to count as hyperbolic it has to be larger in size than ε₂ in both, and no such range is 0.05 eV wide. Within that stretch it comes nearest at 2.88 eV, where ε is −4.3 + 11i across c and 3.1 + 11i along c.", "The remaining notes are on the crystal's structure and ground state.", "The crystal lies 26 meV per atom above another structure of this formula, one from Alexandria in space group Imm2."]}, "run_times": {"this_property": ["r²SCAN single point with independent-particle optics (9 atoms, 360 k-points, 167 bands, k·p interpolation between the k-points): 2.6 min on 4 vCPUs (AMD EPYC)."]}}